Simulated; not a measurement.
{"property": "capture of carriers at a defect's level", "host": "monoclinic HfO₂", "formula": "HfO2", "space_group": "P2_1/c", "defect": "Ba on a site of Hf next to an interstitial H", "symbol": "Ba_Hf–H_i", "level": "(-2/-3)", "method": "Every value is calculated by DFT, and not measured, in our plane-wave PAW DFT code. Each is under its method's name: the screened hybrid HSE06; DD-r²SCAN, which is r²SCAN with a share of 1/ε∞ = 0.22 of unscreened exact exchange; the middle-range hybrid HISS; or plain r²SCAN, whose gap is too narrow. The cell has 144 sites, on r²SCAN's lattice, with one mean-value k-point and smooth cutoffs centred on 510 eV (HSE06 and HISS) and 540 eV (DD-r²SCAN and r²SCAN). Each charge's start came from a search of many sites, shapes and spins in r²SCAN and HSE06, on an earlier build, or from further HSE06 relaxations that bettered it. HSE06 relaxed those starts. To find two states that a downhill path joins, one charge's structure is then given the other charge and relaxed. Each method relaxed both states at those spins, and followed each along the line through the minima, with closed shells kept unpolarised. Lower electronic states were searched for at both minima's structures, and not at the other points. The points take a looser SCF tolerance than the default, which moved a test's energy by under 0.2 meV. Where the carrier leaves its orbital on the defect, the difference of the two curves is extended as a straight line. Levels have Kumagai and Oba's correction (Phys. Rev. B 89, 195205), and count from that method's own band edges. The ions beyond the cell are added, as a second vibration that a point charge displaces, to the relaxation energies, Huang–Rhys factors, light, barriers and cross-sections. Cross-sections follow Alkauskas, Yan and Van de Walle (Phys. Rev. B 90, 075202), on each method's anharmonic curves. All take HSE06's electron–phonon coupling with the bands within 26 meV of the edge, uncorrected for the cell's charge, and a point charge's Sommerfeld factor at HSE06's harmonic mean mass. That analysis is by our own code. There is no spin–orbit coupling, dispersion term, vibrational entropy or narrowing of the gap by vibrations.", "lab_check": {"result": "This kind missed most of the marks that were set before it was compared with measurements. Only its levels passed. The figures are HSE06's, mostly for Si, Ge and GaN, and no gate oxide or silicon nitride was checked.", "levels": "Passed in HSE06 and DD-r²SCAN, and missed in the other two. 55 of 57 were found, and missed by 0.13 eV on average (10% of the gap), and by up to 0.67. DD-r²SCAN's missed by 0.13, HISS's by 0.18 and r²SCAN's by 0.28. Differences within a host missed by 0.14 eV, which is 90% of their mean size, though those over 0.2 eV had the right sign in 93% of pairs. The only three in oxides (Ga₂O₃ and ZnO) were all about 0.4 eV too shallow (34 to 71% of their depth). HSE06's gaps of GaN and AlN are 8% too narrow, and the other hybrids' 5 to 16% too wide. Oxides' gaps may be further off.", "relaxation_energies": "Missed. 20 were too large by 0.17 eV on average (53% of the measured mean), as an offset and not a factor, and the other hybrids' were larger still. In GaN about 0.07 eV of that comes from how the measured ones are defined. Changes within a host were good to 28%, and those over 0.1 eV had the right sign in 96% of pairs. Ten phonon energies were 37% too low, largely as they leave out the ions beyond the cell.", "light": "Missed. All 16 energies were too low, by 0.45 eV on average (17%; DD-r²SCAN's missed by 12% and HISS's by 11%) and by up to 1.3 in ZnO, though changes over 0.2 eV within a host all had the right sign. Ten widths in GaN were within 11% on average, but their order was unreliable.", "cross_sections": "Missed badly. 30 of 44 got a value. The 16 that release under three times their relaxation energy were off by a median factor of 10, and by up to 10⁵. The other 14 were off by a median factor of about 6,000, and by up to 10¹⁰ or more, nearly all too low, as were all 7 at attractive centres.", "barriers": "Missed. The cross-sections' own had a value for only 11, which missed by 0.02 eV on average, or as much as their size. Of the 16 classical barriers on the curves, 8 were under 0.1 eV, and the rest were 0.12 to 2.3 eV. So a high barrier or a small cross-section here doesn't show that the real capture is slow."}, "known_error": "A random sample, of 69 levels of 25 defects, was repeated in HSE06 in a cell about twice as large, at one k-point. In gaps over 2 eV the levels moved by 0.3% of the gap on average, the relaxation energies by 1.5% of their mean and the barriers by 5% of theirs. In narrower gaps those were 1.3%, 7% and 27%, the last mostly in a few cases. Cross-sections typically moved under twofold, but at worst by over 10⁵ (in Ge). By the later, fuller set of those repeats, about one in nine distances between the minima, and one in seven Huang–Rhys factors, moved by 10% or more. Searching 26 crossings in all coordinates changed their barriers by about 20% of their mean, and lowered 5 by over 0.1 eV. In a small cell, VASP's HSE06 repeated 172 sums of the two relaxation energies to 0.3% of their mean in the wider gaps, and to 0.5% in the narrower. In one more it ended in another electronic state, and was 55% higher. A barrier that rests on an extended curve is rough. Searching 61 defects again, with three times the random moves, found a lower state at 7 of their 183 stable charges (4%).", "definitions": "Q is the mass-weighted distance along the straight line from the higher charge's minimum (x = 0) to the lower's (x = 1). A charge's relaxation energy is its energy at the other's structure above its own minimum. Its phonon energy is from the cell's curvature along Q about that minimum, and its Huang–Rhys factor counts the phonons in its relaxation. A barrier on the curves is the least classical energy at which the two states meet, with the carrier at its band's edge. Tunnelling or a crossing off the line can make a real activation energy far lower, and a repulsive centre's field adds to it. Marcus's is (released − λ)²/4λ, for the mean relaxation energy λ, where the two are within twofold. A capture is inverted if it releases more than the final charge's relaxation energy. Light's energies are vertical ones, between the level and that band's edge. They're given where they lie in the gap and both charges keep the carrier on the defect, and don't show that it glows. A width is at half height, for a Gaussian. It takes one vibration along the line for all those in the cell, and so is narrower than they would give wherever soft and stiff ones both take part. A cross-section is for direct capture by many phonons alone, into one final structure, and is the coefficient over √(3kT/m), with the density-of-states mass. It leaves out capture through excited or hydrogen-like states, other vibrations, Auger capture and light, so a real one can be far larger. The carrier is taken to be in its band, though many oxides trap holes by themselves. A host's atom between the sites, with an empty site beside it, has sometimes just swung aside by about 1 Å, with its bonds whole. A small v is a vacancy.", "notes_with_values_in_HSE06_unless_they_name_another_method": ["In this host HSE06 traps a hole with no defect, about 0.11 eV from its band's edge. So a defect binds one only by as much as its level is deeper than that.", "Some of these results are doubtful; see the notes after them."], "band_gap_eV": {"HSE06": 5.72, "DD-r²SCAN": 6.58, "HISS": 6.58, "r²SCAN": 4.59}, "level_above_valence_band_eV": {"HSE06": 2.49, "DD-r²SCAN": 2.96, "HISS": 3.07, "r²SCAN": 1.77}, "distance_between_the_minima_u½Å": {"HSE06": 4.03, "DD-r²SCAN": 4.18, "HISS": 5.61, "r²SCAN": 3.91}, "longest_move_of_an_atom_Å": {"HSE06": 0.36, "DD-r²SCAN": 0.35, "HISS": 0.66, "r²SCAN": 0.33}, "part_of_each_relaxation_energy_from_ions_beyond_the_cell_eV": 0.28, "states": [{"charge": -2, "net_spin_μB": 1, "structure_in_HSE06": "One Ba lies on a 7-fold site of Hf, with 7 O at 2.35 to 2.59 Å and 1 H at 2.58 Å. One H lies between the sites, with 1 O at 1.83 Å and 1 Hf at 2.16 Å. Those two atoms are 2.58 Å apart.", "relaxation_energy_eV": {"HSE06": 1.42, "DD-r²SCAN": 1.53, "HISS": 1.68, "r²SCAN": 1.18}, "phonon_energy_meV": {"HSE06": 26, "DD-r²SCAN": 26, "HISS": 21, "r²SCAN": 25}, "Huang_Rhys_factor": {"HSE06": 47.0, "DD-r²SCAN": 52.0, "HISS": 69.0, "r²SCAN": 40.0}}, {"charge": -3, "net_spin_μB": 0, "structure_in_HSE06": "One Ba lies 0.36 Å from a 7-fold site of Hf, with 7 O at 2.35 to 2.69 Å and 1 H at 2.57 Å. One H lies between the sites, with 2 Hf at 2.04 to 2.19 Å and 4 O at 2.23 to 2.39 Å. Those two atoms are 2.57 Å apart.", "relaxation_energy_eV": {"HSE06": 1.99, "DD-r²SCAN": 2.09, "HISS": 2.3, "r²SCAN": 1.8}, "phonon_energy_meV": {"HSE06": 30, "DD-r²SCAN": 30, "HISS": 30, "r²SCAN": 29}, "Huang_Rhys_factor": {"HSE06": 61.0, "DD-r²SCAN": 64.0, "HISS": 71.0, "r²SCAN": 55.0}}], "electron_capture": {"reaction": "Ba_Hf–H_i(-2) + e⁻ → Ba_Hf–H_i(-3)", "centre": "repulsive", "energy_released_eV": {"HSE06": 3.23, "DD-r²SCAN": 3.62, "HISS": 3.5, "r²SCAN": 2.82}, "barrier_rests_on_an_extended_curve_in": "DD-r²SCAN", "Marcus's_barrier_eV": {"HSE06": 0.34, "DD-r²SCAN": 0.45, "HISS": 0.29, "r²SCAN": 0.3}, "emitted_light_eV": {"HSE06": 1.24, "DD-r²SCAN": 1.53, "HISS": 1.2, "r²SCAN": 1.02}, "its_width_at_0_K_eV": {"HSE06": 0.67, "DD-r²SCAN": 0.67, "HISS": 0.55, "r²SCAN": 0.64}, "absorbed_light_that_frees_the_carrier_eV": {"HSE06": 4.65, "DD-r²SCAN": 5.14, "HISS": 5.18, "r²SCAN": 4.0}, "direct_multiphonon_cross_section_at_300_K_cm²": {"HSE06": 1.4e-20, "DD-r²SCAN": 1.7e-21, "r²SCAN": 4.7e-20}, "its_range_among_the_hybrids_in_decades": 0.9, "in_HSE06": {"coupling_eV_per_u½Å": 0.016, "coupling_taken_at": "Ba_Hf–H_i(-3)", "Sommerfeld_factor_at_300_K": 0.00016, "coefficient_at_300_K_cm³_per_s": 1.3e-13, "cross_section_cm²": {"150 K": 1.6e-22, "450 K": 1.5e-19}, "its_activation_energy_near_300_K_eV": 0.16}}, "hole_capture": {"reaction": "Ba_Hf–H_i(-3) + h⁺ → Ba_Hf–H_i(-2)", "centre": "attractive", "energy_released_eV": {"HSE06": 2.49, "DD-r²SCAN": 2.96, "HISS": 3.07, "r²SCAN": 1.77}, "barrier_rests_on_an_extended_curve_in": "HSE06, DD-r²SCAN, HISS and r²SCAN", "Marcus's_barrier_eV": {"HSE06": 0.09, "DD-r²SCAN": 0.19, "HISS": 0.15, "r²SCAN": 0.01}, "emitted_light_eV": {"HSE06": 1.07, "DD-r²SCAN": 1.44, "HISS": 1.4, "r²SCAN": 0.59}, "its_width_at_0_K_eV": {"HSE06": 0.48, "DD-r²SCAN": 0.5, "HISS": 0.49, "r²SCAN": 0.43}, "absorbed_light_that_frees_the_carrier_eV": {"HSE06": 4.48, "DD-r²SCAN": 5.05, "HISS": 5.37, "r²SCAN": 3.56}, "doubts_on_the_cross_section": "An attractive centre often captures much faster through its hydrogen-like states. A value over 1.4e-14 cm² passes what s-wave scattering allows at 300 K, so it only shows that the capture is very fast.", "direct_multiphonon_cross_section_at_300_K_cm²": {"HSE06": 3.4e-16, "DD-r²SCAN": 1.8e-18, "r²SCAN": 6.3e-14}, "its_range_among_the_hybrids_in_decades": 2.3, "in_HSE06": {"coupling_eV_per_u½Å": 0.022, "coupling_taken_at": "Ba_Hf–H_i(-2)", "Sommerfeld_factor_at_300_K": 45.0, "coefficient_at_300_K_cm³_per_s": 2.3e-09, "cross_section_cm²": {"150 K": 2.2e-16, "450 K": 7.5e-16}, "its_activation_energy_near_300_K_eV": 0.04}}, "agreement_between_methods": {"the_level_lies": {"in the gap's lower half": "HSE06, DD-r²SCAN, HISS and r²SCAN"}, "the_lower_barrier_on_the_curves_is": {"the electron's": "HSE06, DD-r²SCAN and HISS", "neither, within 0.05 eV or both too high": "r²SCAN"}, "the_electron's_capture_is": {"inverted": "HSE06, DD-r²SCAN, HISS and r²SCAN"}, "the_hole's_capture_is": {"inverted": "HSE06, DD-r²SCAN, HISS and r²SCAN"}, "range_of_λ_among_the_hybrids_as_percent_of_its_mean": 15}, "atoms_in_HSE06": {"orbital_that_takes_the_carrier": "By Löwdin's projections at x = 0.5 and one k-point, which can make like atoms differ, it has 37% on H1 (mostly s), 22% on O1 (mostly p), 6% on Hf1 (mostly d), 6% on O2 (mostly p) and 5% on O5 (mostly p), and 2% on the half of the atoms that is furthest from the defect.", "bonds_and_near_distances_that_change_most_Å_from_-2_to_-3": ["H1–O1 1.83 → 2.39", "Hf3–H1 2.651 → 2.187", "O1–Hf4 3.258 → 2.921", "O12–Ba1 3.570 → 3.407", "Hf1–H1 2.161 → 2.037", "O11–Ba1 2.587 → 2.685", "Hf1–O13 2.204 → 2.302"], "columns": "atom | place at x = 0, in Å from the defect's middle | move to x = 1, in Å | moments at x = 0 and 1, in μB | Bader charges likewise", "nearest_atoms": ["Ba1 | -1.26 -0.20 0.17 | 0.14 0.05 -0.05 | 0.03 0.00 | 1.53 1.52", "H1 | 1.26 0.20 -0.17 | 0.08 0.03 -0.35 | 0.34 0.00 | -0.15 -0.58", "O1 | 0.39 1.30 1.00 | -0.11 0.23 0.18 | 0.28 0.00 | -1.22 -1.34", "Hf1 | 1.56 2.33 -0.18 | -0.06 -0.11 0.01 | 0.04 0.00 | 2.73 2.67", "O2 | 3.12 1.19 -1.17 | 0.10 0.02 -0.01 | 0.05 0.00 | -1.41 -1.41", "O3 | -0.22 -2.19 -0.48 | -0.03 -0.05 0.02 | 0.01 0.00 | -1.33 -1.33", "O4 | 2.13 -1.44 1.27 | -0.01 -0.01 -0.01 | 0.03 0.00 | -1.42 -1.42", "O5 | 0.72 1.60 -2.00 | 0.05 0.15 -0.12 | 0.04 0.00 | -1.37 -1.37", "O6 | 2.60 -1.38 -1.36 | 0.04 -0.06 -0.01 | 0.04 0.00 | -1.41 -1.41", "O7 | -2.24 1.38 -1.35 | 0.01 0.01 -0.01 | 0.00 0.00 | -1.39 -1.40", "O8 | 2.80 1.21 1.51 | -0.04 -0.03 -0.02 | 0.01 0.00 | -1.41 -1.41", "O9 | -0.55 -1.00 2.45 | 0.01 -0.01 -0.04 | 0.00 0.00 | -1.34 -1.34", "Hf2 | 3.69 -0.31 0.29 | -0.03 0.00 -0.03 | 0.04 0.00 | 2.76 2.76", "O10 | -2.64 -1.49 -1.54 | 0.01 0.02 0.01 | 0.00 0.00 | -1.40 -1.40", "O11 | -3.10 -1.54 1.40 | 0.04 0.03 -0.03 | 0.00 0.00 | -1.40 -1.40", "Hf3 | 1.92 0.12 -2.74 | -0.03 0.01 0.11 | 0.03 0.00 | 2.76 2.72", "O12 | 0.19 -0.95 -3.00 | -0.04 0.04 0.06 | 0.00 0.00 | -1.37 -1.38", "Hf4 | -1.83 2.72 2.92 | 0.05 -0.04 -0.02 | 0.00 0.00 | 2.76 2.77", "O13 | 2.62 3.86 -1.36 | 0.00 -0.01 0.01 | 0.00 0.00 | -1.42 -1.41"]}, "curves_in_HSE06": {"columns": "x | Q in u½Å | the cell's energy in eV above its own minimum, of Ba_Hf–H_i(-2) | of Ba_Hf–H_i(-3). Brackets mark a point that the curve leaves out, as one charge's electrons are changing their state there or before it, and a dash one that wasn't obtained.", "points": ["-1.00 | -4.02 | 1.356 | (5.448)", "-0.66 | -2.65 | 0.606 | (4.453)", "-0.34 | -1.35 | 0.154 | 3.014", "0.00 | 0.00 | 0.000 | 1.704", "0.25 | 1.01 | 0.080 | 0.958", "0.50 | 2.02 | 0.308 | 0.425", "0.75 | 3.03 | 0.666 | 0.107", "1.00 | 4.03 | 1.138 | 0.000", "1.29 | 5.19 | 1.770 | 0.143", "1.58 | 6.39 | (2.431) | 0.613", "1.87 | 7.56 | – | 1.425", "2.16 | 8.69 | – | 2.641"]}, "host_crystal": {"primitive_cell_Å": ["5.1136 0.0000 -0.0068", "0.0000 5.1816 0.0000", "-0.8647 0.0000 5.2237"], "supercell_matrix": [[-1, 2, -1], [1, 2, 1], [2, -1, -1]], "nearest_image_Å": 12.4, "means_over_directions_in_r²SCAN": {"optical_permittivity": 4.55, "static_permittivity": 17.6, "mean_longitudinal_optical_phonon_meV": 83}, "masses_of_one_band_and_valley_in_HSE06": {"electron": {"density_of_states": 1.6, "harmonic_mean": 1.3}, "hole": {"density_of_states": 3.1, "harmonic_mean": 2.7}}}, "notes_on_the_results": {"notes_with_values_in_HSE06_unless_they_name_another_method": ["This Ba_Hf–H_i(-2) lies 0.65 eV above the lowest that was found at that charge, and so is metastable. The level between the two charges' lowest states is at 3.14 eV from the valence band's edge.", "Ba_Hf–H_i(-2) is never the lowest charge (a negative U), by at least 1.23 eV: -1 and -3 are equal at 4.37 eV from the valence band's edge.", "In HISS an atom ended over 0.25 Å from its start, so the values are for another structure than HSE06's.", "In HISS an atom moves by over 0.6 Å, so one straight vibration describes the change only roughly."]}, "run_times": ["HSE06 relaxation and search for lower electronic states in our DFT code, 4 runs (145 atoms): 29 to 40 s each on one H100.", "HSE06 in our DFT code: both charges' relaxations, the points of both curves, and the searches for lower electronic states (145 atoms): 207 s on one H100.", "HSE06 relaxation of the perfect supercell, and band edges in the primitive cell, in our DFT code (144 atoms): 19 s on one H200.", "HSE06 electron–phonon couplings with the band edges in our DFT code (145 atoms): 176 s on one H100.", "DD-r²SCAN in our DFT code: both charges' relaxations, the points of both curves, and the searches for lower electronic states (145 atoms): 291 s on one H100.", "DD-r²SCAN relaxation of the perfect supercell, and band edges in the primitive cell, in our DFT code (144 atoms): 17 s on one H200.", "HISS in our DFT code: both charges' relaxations, the points of both curves, and the searches for lower electronic states (145 atoms): 301 s on one H100.", "HISS relaxation of the perfect supercell, and band edges in the primitive cell, in our DFT code (144 atoms): 49 s on one H200.", "r²SCAN in our DFT code: both charges' relaxations, the points of both curves, and the searches for lower electronic states (145 atoms): 1,464 s on 32 vCPUs (AMD EPYC 9755).", "r²SCAN relaxation of the perfect supercell, and band edges in the primitive cell, in our DFT code (144 atoms): 20 s on 32 vCPUs (AMD EPYC)."]}